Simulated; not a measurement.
{"material": "amorphous Fe₈₃P₁₂Mo₅", "nominal_atomic_percent": {"Fe": 83.0, "Mo": 5.0, "P": 12.0}, "how_its_cells_were_made": "The learned potential PET-OMat-S 1.0 cooled 4 melts of about 100 atoms (starting temperature 1500 to 1600 K) at 17 to 18 K/ps, with its pressure corrected to DFT's, to 45% of their starting temperature, and then to 300 K in a few ps. VASP, in r²SCAN at one k-point, with collinear spin from a ferromagnetic start, then relaxed each glass's atoms and volume at 0 K. So fast a quench leaves more disorder than a real glass has, and the composition may really crystallise or unmix.", "cell": "Number 1 of 4. One cell's values scatter about the glass's.", "atoms_in_the_cell": {"Fe": 83, "Mo": 5, "P": 12}, "structure": {"method": "A learned potential's quench, relaxed in r²SCAN by VASP.", "cubic_cell_side_angstrom": 10.66, "positions_angstrom": {"Fe": [[2.2, 7.91, 4.67], [4.11, 6.24, 5.68], [10.24, 1.44, 3.02], [7.96, 2.48, 1.8], [8.52, 6.13, 4.09], [7.91, 10.47, 5.94], [8.47, 6.26, 10.61], [8.92, 2.26, 9.89], [2.0, 9.35, 0.65], [9.74, 9.46, 7.56], [5.89, 2.66, 3.92], [8.07, 1.73, 4.33], [10.24, 8.17, 0.56], [0.26, 4.07, 10.54], [1.47, 2.73, 6.59], [4.18, 1.66, 5.39], [3.24, 3.81, 5.3], [10.33, 10.17, 9.86], [2.58, 4.87, 10.05], [4.27, 5.01, 1.26], [3.16, 8.52, 6.83], [9.84, 8.66, 5.29], [10.13, 0.5, 5.44], [9.99, 8.18, 3.03], [2.71, 2.8, 0.63], [6.6, 4.44, 10.4], [6.49, 1.87, 6.41], [5.99, 0.04, 4.51], [1.23, 9.87, 6.23], [5.97, 4.57, 7.84], [8.94, 2.03, 7.02], [1.54, 7.48, 2.23], [2.96, 0.45, 7.36], [5.32, 2.94, 1.62], [6.25, 9.81, 0.19], [8.15, 8.56, 9.89], [2.06, 2.83, 8.88], [0.9, 9.89, 3.76], [10.11, 4.59, 6.18], [7.79, 4.02, 5.41], [5.33, 10.16, 6.85], [7.49, 8.43, 7.08], [1.79, 5.58, 6.07], [9.95, 5.96, 1.83], [3.09, 7.04, 0.41], [5.13, 4.98, 3.58], [0.26, 6.2, 4.21], [2.71, 5.63, 3.7], [5.06, 0.65, 9.02], [9.03, 6.64, 6.61], [3.25, 3.15, 2.97], [3.27, 9.49, 2.8], [5.07, 8.36, 4.99], [1.83, 1.48, 4.52], [4.35, 0.59, 0.83], [4.71, 5.86, 9.48], [9.42, 4.02, 3.26], [2.55, 6.91, 8.54], [8.01, 7.82, 1.82], [5.09, 7.37, 7.59], [6.47, 0.78, 2.29], [6.57, 1.67, 10.61], [6.03, 9.09, 2.59], [7.56, 8.35, 4.6], [7.21, 5.0, 2.14], [4.29, 2.47, 7.57], [1.63, 5.07, 1.71], [7.08, 6.59, 8.66], [1.48, 9.21, 8.63], [1.07, 3.88, 4.17], [3.93, 8.99, 9.29], [0.38, 0.92, 8.08], [3.36, 10.16, 5.03], [0.76, 5.27, 8.26], [0.25, 1.59, 0.41], [3.39, 4.71, 7.72], [6.64, 6.24, 5.93], [8.59, 10.22, 3.41], [2.02, 0.82, 2.06], [0.71, 7.53, 6.84], [9.99, 7.28, 8.87], [4.57, 3.19, 9.84], [4.18, 7.23, 2.83]], "Mo": [[2.43, 0.66, 9.83], [7.73, 0.22, 8.64], [5.98, 7.08, 0.54], [8.48, 0.05, 0.81], [8.6, 4.59, 8.44]], "P": [[8.8, 4.16, 0.62], [10.05, 2.67, 5.05], [6.98, 2.62, 8.58], [0.98, 2.97, 2.08], [6.15, 9.0, 8.79], [0.02, 10.17, 1.67], [4.23, 1.01, 3.18], [0.85, 6.39, 10.5], [4.33, 8.84, 0.94], [6.4, 6.88, 3.27], [5.44, 4.04, 5.74], [10.52, 3.16, 8.37]]}}, "density": {"method": "The volume that VASP's r²SCAN gave after the learned potential's quench.", "known_error": "Against 31 measured amorphous metals it was 3% high on average, and its root-mean-square error in a change was 9%.", "g_per_cm3": 7.52}}